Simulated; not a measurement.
{"subject": "Diffusion of one Hf adatom at a close-packed step of Rh(100)", "series": ["Adatoms at a close-packed step of Rh(100), in which the adatom changes", "Hf adatoms at a close-packed step of metals' fcc (100) faces, in which the substrate's metal changes"], "substrate": "The cell has Rh₈₀ and one adatom, in 10.69 × 12.25 Å at 84°, and is 23.4 Å high. It was cut from the fcc crystal (a = 3.780 Å in PBEsol), with close-packed rows along x, and its lowest 40 atoms are held. The slab is the vicinal (9 1 1) face, whose straight steps have no kinks and lie only four or five rows apart. The clean slab was relaxed in each semilocal method, also from one random shake, which found nothing lower by over 0.02 eV. No other reconstruction was tried, whatever the real face does.", "method": {"PBEsol": "Plane-wave PAW in the DFT code, with a cutoff of 420 eV (the middle of a smooth one), 3 × 3 k-points centred on Γ, Gaussian smearing of 0.15 eV extrapolated to zero, and a dipole correction. Sites and saddles were run without spin, unless a test of each found a lower magnetic state. Each site and saddle is converged to 0.03 eV/Å on DFT's own forces, and each saddle's DFT curvature along its path is negative or nearly zero, unless a doubt says otherwise. Forces had an SCF tolerance of 1e-6 eV an atom, which is looser than the default. Each energy had the default, and the program's search for lower electronic states. In a magnetic slab that search keeps the order of the slab's moments.", "r²SCAN+rVV10": "Converged in the same way at its own lattice constant (+0.2%), with a cutoff of 450 eV. Its points began at PBEsol's, and it had no search of its own for other sites or paths.", "RPBE": "Converged in the same way at its own lattice constant (+1.9%), with a cutoff of 420 eV. Its points began at PBEsol's, and it had no search of its own for other sites or paths.", "search": "The learned potential PET-MAD-S v1.6.0, corrected to this case's 28 PBEsol points, proposed the structures. From 23 unlike places it found 4 sites and traced 6 paths between sites, and 1 exchange with one surface atom, of which DFT followed the lowest if it came within about 0.6 eV of the hops. Every energy here is DFT's, but which sites a saddle joins, and the stability of each point in other directions, rest on that corrected potential.", "left_out": "The energies have no zero-point or thermal part, and no spin–orbit coupling. The cell is neutral, and the surface has no defects but those named."}, "known_errors": ["Against 5 measured barriers along steps, r²SCAN+rVV10's median error is 35% (0.27 eV), and against 10 measured Ehrlich–Schwoebel barriers it is 0.15 eV (120% of their mean size), with 0.68 eV the worst. PBEsol's are 39% and 136%, and RPBE's 30% and 98%. Always guessing the median measured value would err by 18% and 0.05 eV (44%), so both miss our marks. It was noticed afterwards that one measured descent probably counts from a trap at the step's brink. Counted so, r²SCAN+rVV10's median error falls to 0.10 eV (85%), which still misses. Real steps have kinks, at which descent can be easier. On flat faces, mostly of metals, r²SCAN+rVV10's barriers have a median error of 26% against 87 measurements, which misses our mark of 20%.", "Against 26 measured adsorption energies of metal atoms, nearly all on metals, r²SCAN+rVV10's median error is 26% (0.53 eV; always guessing the measured median gives 15%), and it binds too strongly in 21. That misses our mark of 10%.", "A harder search from other starts, begun on another potential, was made for 7 random cases of this sort (1 slower one had not ended, and may do worse). It changed none of 27 barriers by over 0.03 eV, and 1 more had a value in only one of the searches. Rearranged structures are only met by chance, and it met one over 0.1 eV below the usual search's lowest in none of those cases.", "In 4 random cases at steps, one more layer with a finer k-mesh and more vacuum changed barriers by a mean of 0.02 eV (4% of their mean size) and at most 0.05 eV, and adsorption energies by a mean of 0.01 eV (1% or less of their mean size) and at most 0.01 eV. It changed one case's Ehrlich–Schwoebel barriers by more, from +0.09 to -0.06 eV by a hop, and from -0.07 to -0.16 by exchange. Wider terraces weren't tried. "], "meanings": "An adsorption energy is from the clean slab and the free atom, and is negative where the atom binds. The terrace's hop runs along the step, between the first and second rows behind the edge's own. A barrier for descending counts from the lowest site at the brink, or from the terrace's if the brink has none. An Ehrlich–Schwoebel barrier is the descent's saddle less that of the terrace's hop. In an exchange the adatom takes the place of an atom of the edge, and pushes it out to the step's foot. Exchange on the terrace and along the foot isn't covered, though on some (100) faces it is the terrace's easier move.", "doubts": ["Some of these results are doubtful; see the notes after them."], "energies_eV": {"barrier for hopping on the terrace": {"PBEsol": 1.017, "r²SCAN+rVV10": 1.022, "RPBE": 0.945}, "barrier for hopping along the step's foot": {"PBEsol": 0.636, "r²SCAN+rVV10": 0.658, "RPBE": 0.598}, "barrier for descending by a hop": {"PBEsol": 1.746, "r²SCAN+rVV10": 1.764, "RPBE": 1.57}, "Ehrlich–Schwoebel barrier, by a hop": {"PBEsol": 0.947, "r²SCAN+rVV10": 1.011, "RPBE": 0.834}, "barrier for descending by exchange": {"PBEsol": 1.038, "r²SCAN+rVV10": 0.924, "RPBE": 0.841}, "Ehrlich–Schwoebel barrier, by exchange": {"PBEsol": 0.239, "r²SCAN+rVV10": 0.171, "RPBE": 0.106}, "energy at the step's foot, from the terrace": {"PBEsol": -0.536, "r²SCAN+rVV10": -0.54, "RPBE": -0.451}, "adsorption energy at the step's foot": {"PBEsol": -9.43, "r²SCAN+rVV10": -9.136, "RPBE": -7.97}}, "agreement_between_methods": ["The barrier for hopping along the step's foot spans 0.060 eV among these 3 methods, or 10% of their mean size.", "The adsorption energy at the step's foot spans 1.460 eV among these 3 methods, or 17% of their mean size.", "Of descent by a hop and descent by exchange, descent by exchange is lower in PBEsol, r²SCAN+rVV10 and RPBE.", "They agree on the sign of each energy that more than one of them gives."], "rates_per_second": {"about": "At 25, 100, 250 and 400 °C, for crossing one copy of that saddle from the site that its barrier counts from, by transition-state theory with no tunnelling or recrossing. Every method takes PBEsol's prefactors, which treat the adatom alone, on a held slab, as a quantum harmonic oscillator. The prefactors haven't been checked against measurements, and an error of 0.1 eV in a barrier changes a rate 49-fold at 25 °C and 5.6-fold at 400 °C.", "hopping on the terrace": {"prefactor": "1.8e12, 1.8e12, 1.8e12, 1.8e12 (from vibrations of 2.5, 2.5 and 4.6 THz at the site, and 3.1 and 5.2 THz across the saddle)", "PBEsol": "1.2e-5, 3.3e-2, 2.9e2, 4.4e4", "r²SCAN+rVV10": "9.5e-6, 2.8e-2, 2.6e2, 4.0e4", "RPBE": "1.9e-4, 3.1e-1, 1.4e3, 1.5e5", "fastest_over_slowest": "20, 11, 5.5, 3.8"}, "hopping along the step's foot": {"prefactor": "2.6e12, 2.6e12, 2.6e12, 2.6e12 (from vibrations of 2.2, 2.6 and 4.5 THz at the site, and 2.0 and 4.9 THz across the saddle)", "PBEsol": "4.6e1, 6.7e3, 1.9e6, 4.5e7", "r²SCAN+rVV10": "2.0e1, 3.4e3, 1.2e6, 3.1e7", "RPBE": "2.0e2, 2.2e4, 4.5e6, 8.7e7", "fastest_over_slowest": "10, 6.5, 3.8, 2.8"}, "descending by a hop": {"prefactor": "1.8e12, 1.8e12, 1.8e12, 1.8e12 (from vibrations of 2.4, 2.4 and 4.7 THz at the site, and 3.0 and 5.1 THz across the saddle)", "PBEsol": "5.4e-18, 4.7e-12, 2.7e-5, 1.5e-1", "r²SCAN+rVV10": "2.7e-18, 2.7e-12, 1.8e-5, 1.1e-1", "RPBE": "5.1e-15, 1.1e-9, 1.3e-3, 3.1e0", "fastest_over_slowest": "1.9e3, 4.2e2, 74, 28"}, "descending by exchange": {"prefactor": "1.8e12, 1.8e12, 1.8e12, 1.8e12 (assumed to be that for hopping on the terrace, so these rates may be tenfold off or more)", "PBEsol": "5.1e-6, 1.7e-2, 1.8e2, 3.0e4", "r²SCAN+rVV10": "4.3e-4, 5.9e-1, 2.2e3, 2.2e5", "RPBE": "1.1e-2, 7.8e0, 1.4e4, 9.0e5", "fastest_over_slowest": "2.1e3, 4.6e2, 79, 30"}}, "sites_and_saddles_in_PBEsol": {"terrace site": {"nearest_neighbours_A": "2 Rh at 2.50, 2 Rh at 2.51", "distance_beyond_the_edge's_row_A": -3.94, "height_over_the_edge's_row_A": 1.73, "most_displaced_atom_of_the_slab": "Rh, by 0.08 Å", "adatom's_Bader_charge_e": 1.28, "adatom's_Hirshfeld_moment_muB": 0.0, "change_in_the_work_function_eV": -0.74, "atoms_around_the_adatom_A": "Hf 0.00 0.00 0.00; Rh -1.36 1.57 -1.39; Rh 1.36 1.57 -1.39; Rh 1.36 -1.12 -1.79; Rh -1.36 -1.12 -1.79; Rh 0.00 0.48 -3.42"}, "saddle on the terrace": {"energy_over_the_terrace_site_eV": 1.017, "nearest_neighbours_A": "2 Rh at 2.31", "distance_beyond_the_edge's_row_A": -3.94, "height_over_the_edge's_row_A": 1.88, "most_displaced_atom_of_the_slab": "Rh, by 0.12 Å", "adatom's_Bader_charge_e": 1.17, "adatom's_Hirshfeld_moment_muB": 0.0, "change_in_the_work_function_eV": -0.77, "adatom's_rough_share_of_the_motion_along_the_path": 0.94, "atoms_around_the_adatom_A": "Hf 0.00 0.00 0.00; Rh 0.00 1.69 -1.57; Rh 0.00 -1.17 -1.99; Rh 2.66 -1.05 -1.95; Rh -2.66 -1.05 -1.95; Rh 2.66 1.57 -1.57; Rh -2.66 1.57 -1.57; Rh 1.35 0.52 -3.59; Rh -1.35 0.52 -3.59"}, "site at the brink": {"energy_over_the_terrace_site_eV": 0.219, "nearest_neighbours_A": "2 Rh at 2.48, 2 Rh at 2.54", "distance_beyond_the_edge's_row_A": -1.32, "height_over_the_edge's_row_A": 1.72, "most_displaced_atom_of_the_slab": "Rh, by 0.08 Å", "adatom's_Bader_charge_e": 1.25, "adatom's_Hirshfeld_moment_muB": 0.0, "change_in_the_work_function_eV": -0.8, "atoms_around_the_adatom_A": "Hf 0.00 0.00 0.00; Rh 1.36 -1.06 -1.79; Rh -1.36 -1.06 -1.79; Rh 1.35 1.59 -1.45; Rh -1.35 1.58 -1.45; Rh 0.00 0.53 -3.44"}, "saddle of the descent by a hop": {"energy_over_the_terrace_site_eV": 1.965, "nearest_neighbours_A": "2 Rh at 2.30", "distance_beyond_the_edge's_row_A": 0.64, "height_over_the_edge's_row_A": 1.76, "most_displaced_atom_of_the_slab": "Rh, by 0.11 Å", "adatom's_Bader_charge_e": 1.06, "adatom's_Hirshfeld_moment_muB": 0.0, "change_in_the_work_function_eV": -0.87, "adatom's_rough_share_of_the_motion_along_the_path": 0.98, "atoms_around_the_adatom_A": "Hf 0.00 0.00 0.00; Rh -1.42 -0.35 -1.77; Rh 1.42 -0.35 -1.77; Rh 0.00 1.31 -3.27; Rh 1.34 -2.97 -2.18; Rh -1.34 -2.97 -2.18; Rh 0.00 -1.40 -3.79"}, "saddle of the descent by exchange": {"energy_over_the_terrace_site_eV": 1.256, "nearest_neighbours_A": "2 Rh at 2.38, 1 Rh at 2.50, 1 Rh at 2.79", "distance_beyond_the_edge's_row_A": -0.94, "height_over_the_edge's_row_A": 1.32, "most_displaced_atom_of_the_slab": "Rh, by 1.07 Å, with its neighbours 1 Hf at 2.38, 1 Rh at 2.52 Å", "adatom's_Bader_charge_e": 1.3, "adatom's_Hirshfeld_moment_muB": 0.0, "change_in_the_work_function_eV": -0.6, "adatom's_rough_share_of_the_motion_along_the_path": 0.36, "atoms_around_the_adatom_A": "Hf 0.00 0.00 0.00; Rh -0.94 2.08 -0.67; Rh -0.89 -1.60 -1.52; Rh 1.90 1.20 -1.10; Rh 1.85 -1.49 -1.47; Rh 0.49 0.11 -3.05; Rh -2.15 0.12 -3.08; Rh -3.42 1.17 -1.12; Rh 0.52 2.78 -2.66; Rh -3.51 -1.46 -1.52"}, "site at the step's foot": {"energy_over_the_terrace_site_eV": -0.536, "nearest_neighbours_A": "2 Rh at 2.53, 2 Rh at 2.59, 1 Rh at 2.71", "distance_beyond_the_edge's_row_A": 2.71, "height_over_the_edge's_row_A": -0.01, "most_displaced_atom_of_the_slab": "Rh, by 0.06 Å", "adatom's_Bader_charge_e": 1.39, "adatom's_Hirshfeld_moment_muB": 0.0, "change_in_the_work_function_eV": -0.46, "atoms_around_the_adatom_A": "Hf 0.00 0.00 0.00; Rh -1.37 -1.03 -1.86; Rh 1.37 -1.03 -1.86; Rh -1.35 1.61 -1.51; Rh 1.35 1.61 -1.51; Rh 0.00 -2.68 -0.35; Rh 0.00 0.56 -3.56; Rh -2.68 -2.69 -0.39; Rh 2.68 -2.69 -0.39"}, "saddle along the step's foot": {"energy_over_the_terrace_site_eV": 0.1, "nearest_neighbours_A": "1 Rh at 2.36, 1 Rh at 2.61, 2 Rh at 2.65", "distance_beyond_the_edge's_row_A": 2.34, "height_over_the_edge's_row_A": 0.26, "most_displaced_atom_of_the_slab": "Rh, by 0.18 Å", "adatom's_Bader_charge_e": 1.35, "adatom's_Hirshfeld_moment_muB": 0.0, "change_in_the_work_function_eV": -0.45, "adatom's_rough_share_of_the_motion_along_the_path": 0.97, "atoms_around_the_adatom_A": "Hf 0.00 0.00 0.00; Rh 0.00 -0.65 -2.27; Rh 0.00 1.98 -1.70; Rh 1.35 -2.21 -0.55; Rh -1.35 -2.21 -0.55; Rh -2.68 -0.59 -2.07; Rh 2.68 -0.59 -2.07; Rh 2.67 2.00 -1.75; Rh -2.67 2.00 -1.76; Rh 1.35 0.98 -3.79; Rh -1.35 0.98 -3.79; Rh 0.00 -3.29 -2.57"}}, "clean_surface": {"work_function_eV": {"PBEsol": 5.1, "r²SCAN+rVV10": 5.05, "RPBE": 4.79}, "largest_Hirshfeld_moment_of_an_atom_muB": {"PBEsol": 0.0, "r²SCAN+rVV10": 0.63, "RPBE": 0.0}}, "free_atom": {"moment_muB": {"PBEsol": 2.0, "r²SCAN+rVV10": 2.0, "RPBE": 2.0}}, "notes_on_the_results": {"doubts": ["For the terrace site, saddle on the terrace, site at the brink, saddle of the descent by a hop, saddle of the descent by exchange, site at the step's foot, saddle along the step's foot and clean slab, the program warned in r²SCAN+rVV10 that it couldn't confirm the electronic state as the lowest.", "The clean slab is magnetic in r²SCAN+rVV10 (up to 0.63 μB on an atom), but not in PBEsol and RPBE. That magnetism may be an error of the functional, which its values then carry."]}, "run_times": ["r²SCAN+rVV10 relaxation of a bulk metal in the DFT code (1 atoms): 9 s on 8 vCPUs (AMD EPYC).", "r²SCAN+rVV10 relaxation of a clean slab (80 atoms): 2,379 s on 16 vCPUs (AMD EPYC).", "PBEsol relaxation of a bulk metal in the DFT code (1 atoms): 8 s on 8 vCPUs (AMD EPYC).", "PBEsol relaxation of a clean slab, 2 runs (80 atoms): 96 to 329 s each on 16 vCPUs (AMD EPYC).", "search for sites and paths on the learned potential PET-MAD-S v1.6.0 (81 atoms): 381 s on 8 vCPUs (AMD EPYC).", "PBEsol single points that steer the search in the DFT code, 5 runs (81 atoms): 12 to 20 s each on one H100.", "search for sites and paths on the learned potential PET-MAD-S v1.6.0, corrected to the DFT points so far, 2 runs (81 atoms): 393 to 543 s each on 8 vCPUs (AMD EPYC, Intel Xeon).", "PBEsol points that settle a minimum, and its search for lower states, in the DFT code, 3 runs (81 atoms): 33 to 39 s each on one H100.", "PBEsol points that settle a saddle, and its search for lower states, in the DFT code, 4 runs (81 atoms): 34 to 49 s each on one H100.", "PBEsol single point of a clean slab, with the search for lower states, in the DFT code (80 atoms): 294 s on 16 vCPUs (AMD EPYC).", "PBEsol states of a free atom in the DFT code (1 atoms): 22 s on 8 vCPUs (AMD EPYC).", "PBEsol single points for the adatom's vibrations in the DFT code, 6 runs (81 atoms): 20 to 31 s each on one H100.", "r²SCAN+rVV10 single point of a clean slab, with the search for lower states, in the DFT code (80 atoms): 3,438 s on 16 vCPUs (AMD EPYC).", "r²SCAN+rVV10 states of a free atom in the DFT code (1 atoms): 61 s on 8 vCPUs (AMD EPYC).", "r²SCAN+rVV10 points that settle a minimum, and its search for lower states, in the DFT code, 3 runs (81 atoms): 76 to 168 s each on one H100.", "r²SCAN+rVV10 points that settle a saddle, and its search for lower states, in the DFT code, 4 runs (81 atoms): 86 to 190 s each on one H100.", "RPBE relaxation of a bulk metal in the DFT code (1 atoms): 8 s on 8 vCPUs (AMD EPYC).", "RPBE relaxation of a clean slab, 2 runs (80 atoms): 199 to 441 s each on 16 vCPUs (AMD EPYC).", "RPBE single point of a clean slab, with the search for lower states, in the DFT code (80 atoms): 369 s on 16 vCPUs (AMD EPYC).", "RPBE states of a free atom in the DFT code (1 atoms): 27 s on 8 vCPUs (AMD EPYC).", "RPBE points that settle a minimum, and its search for lower states, in the DFT code, 3 runs (81 atoms): 32 to 40 s each on one H100.", "RPBE points that settle a saddle, and its search for lower states, in the DFT code, 4 runs (81 atoms): 41 to 47 s each on one H100."]}